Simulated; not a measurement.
{"formula": "Sc4C3", "space_group": "I-43d", "property": "core-level shift in X-ray photoemission", "of": {"line": "Sc 2p", "reference": "scandium, in space group 194"}, "method": {"name": "r²SCAN without spin–orbit coupling, with a core electron taken out of one atom in a supercell of 56 atoms, and the valence electrons relaxed (ΔSCF). Our own script subtracts the reference crystal's result", "program": "VASP 6.6.1, with our DFT code and pydefect 0.10.1 for a charged supercell's images", "known_error": "In our tests on 31 lines of mostly covalent crystals with a gap and no oxygen or halogen, it missed the measured shifts by 0.3 eV on average, usually too high, and by about 0.9 in diamond, AlN and ZnS, while in ionic oxides most shifts were about 1 eV too high."}, "notes": ["The hole leaves the supercell charged. The screening part includes a correction of +0.14 eV for its periodic images, with the electrons' permittivity of 16.2 that our DFT code gives in r²SCAN.", "Counted from the valence band's top, as the known error's measurements of such crystals are too, a shift tells as much of that top as of the atom's charge. Counted from the Fermi level, as most spectra are, the line would lie higher by up to that top's real distance from the conduction band. The top is r²SCAN's, whose error differs between kinds of state, so a small shift between two crystals with unlike tops may be the functional's.", "A positive shift is a higher binding energy than the reference's. The initial-state part is from the level's depth in the ground state, and the screening part is positive where the hole is screened less well than in the reference. Satellites, vibrations and surfaces are left out.", "The level's depth is from the crystal's own cell, and the screening part from two runs of the supercell with the same settings, with the hole and without. There the hole's atom is a species of its own, and the others may have softer PAW files.", "The reference was calculated at its measured structure.", "The remaining notes are on the crystal's structure and ground state.", "In an intermetallic compound, boride, carbide or silicide of a transition metal, the gap in r²SCAN can be too wide as well as too narrow."], "values": {"binding_energy_from_the_valence_band_top_eV": 398.56, "binding_energy_shift_eV": 0.26, "initial_state_part_eV": -0.77, "screening_part_eV": 1.03, "counted_from": "the valence band's top", "reference_counted_from": "the Fermi level"}, "structure": {"cell": {"a": 7.203}, "sites": [["Sc", "16c", 0.0491, 0.0491, 0.0491], ["C", "12a", 0.375, 0, 0.25]], "relaxed_in": "r²SCAN", "starting_structure": "a calculated one from the Materials Project"}, "ground_state": {"method": "r²SCAN", "program": "our DFT code", "energy_above_hull_meV_per_atom": 0, "magnetic_order": "none"}, "run_times": {"this_property": ["Our DFT code, r²SCAN DFPT permittivity and Born charges with their ground state (14 atoms, 6×6×6 k-mesh, 10×10×10 k-mesh for the density and further k-points of its own for the field's response): 33 s on 16 vCPUs (AMD EPYC).", "pydefect, image-charge correction: 3 s on 4 vCPUs (Intel Xeon).", "Its runs, timed or not, include those on its reference."]}}